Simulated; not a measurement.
{"formula": "Ca2NiRh3Sn4", "space_group": "P-4m2", "property": "relaxed structure and formation energy", "method": {"name": "r²SCAN", "program": "dft", "known_error": "On alloys and other crystals with few anions or none in our tests, it missed measured formation enthalpies by 0.05 eV per atom and volumes by 1.5% on average. Its competing phases and elements may have used any of our builds. Put on one zero, their energies agreed within 0.13 meV per atom in nine of ten, but about one magnetic run in fifty ended in another state."}, "notes": ["A learned potential took the relaxation's first steps, and DFT finished it. No distortion of lower symmetry was looked for, except any that an order of spins or orbitals brings, so the crystal may be unstable against one.", "The values with spin–orbit coupling rest on a further run, with no atom moved. All the others leave it out.", "The hull is built from a list of measured and predicted phases of these elements, in the same method. Most of those were relaxed by a learned potential and then loosely by DFT, which in a few left the potential's cell as it was.", "In our tests the cohesive energies of 22 transition metals missed by 0.4 eV per atom on average, and a compound carries its elements' errors in proportion.", "The states at the Fermi level are averaged over about 0.1 eV.", "A label such as Rh1 counts that element's sites, in the structure's order.", "The formation energy is relative to fcc Ca, ferromagnetic fcc Ni, fcc Rh and grey Sn.", "Our list of phases has no other structure of this formula, so none was compared.", "r²SCAN puts grey tin, the reference for Sn, about 0.1 eV per atom too far below white tin, the metal (against the real difference in Mehl et al., arXiv:2010.07168). So a metal's formation energy can be about 0.1 eV too high for each Sn atom, as our fit to measured intermetallics also finds, with a wide scatter. That changes its energy above the hull only where elemental Sn is a competing phase."], "structure": {"cell": {"a": 4.477, "c": 10.535}, "sites": [["Ca", "2g", 0, 0.5, 0.2399], ["Ni", "1a", 0, 0, 0], ["Rh", "1b", 0.5, 0.5, 0], ["Rh", "2g", 0, 0.5, 0.6334], ["Sn", "1c", 0.5, 0.5, 0.5], ["Sn", "1d", 0, 0, 0.5], ["Sn", "2g", 0, 0.5, 0.8792]], "relaxed_in": "r²SCAN", "before_relaxation": {"source": "a calculated one from the Alexandria database", "space_group": "P-4m2", "cell": {"a": 4.531, "c": 10.601}, "sites": [["Ca", "2g", 0, 0.5, 0.2386], ["Ni", "1a", 0, 0, 0], ["Rh", "1b", 0.5, 0.5, 0], ["Rh", "2g", 0, 0.5, 0.6328], ["Sn", "1c", 0.5, 0.5, 0.5], ["Sn", "1d", 0, 0, 0.5], ["Sn", "2g", 0, 0.5, 0.8787]]}}, "values": {"formation_energy_eV_per_atom": -0.562, "energy_above_hull_meV_per_atom": 51, "cohesive_energy_eV_per_atom": 4.38, "band_gap_eV": 0.0, "states_at_fermi_level_per_eV_per_atom": 0.68, "unenhanced_sommerfeld_coefficient_mJ_per_K2_per_mol_of_atoms": 1.61, "density_g_per_cm3": 7.25, "volume_Å3_per_atom": 21.12, "magnetic_order": "none", "formation_energy_with_spin_orbit_eV_per_atom": -0.559, "band_gap_with_spin_orbit_eV": 0.0, "states_at_fermi_level_with_spin_orbit_per_eV_per_atom": 0.69, "dimensions_of_bonding": 3, "is_polar": false, "nearest_neighbours_Å": {"Ni–Sn": 2.58, "Rh–Sn": 2.58, "Ca–Ni": 3.38}, "neighbours": {"Ca": "2 Ni at 3.38 Å, 6 Rh (2 at 3.38 and 4 at 3.44 Å) and 8 Sn (4 at 3.41 and 4 at 3.54 Å) [1 more Sn at 3.80 Å]", "Ni": "4 Sn at 2.58 Å, 4 Rh at 3.17 Å and 4 Ca at 3.38 Å", "Rh1": "4 Sn at 2.58 Å, 4 Ni at 3.17 Å and 4 Ca at 3.38 Å", "Rh2": "5 Sn (1 at 2.59 and 4 at 2.64 Å) and 4 Ca at 3.44 Å", "Sn1 and Sn2": "4 Rh at 2.64 Å, 4 Sn at 3.17 Å and 4 Ca at 3.54 Å [distorted cuboctahedron]", "Sn3": "2 Ni at 2.58 Å, 3 Rh (2 at 2.58 and 1 at 2.59 Å) and 4 Ca at 3.41 Å [1 more Ca at 3.80 Å]"}, "lowest_mixture_of_other_formulas": [{"formula": "CaRhSn", "space_group": "Pnma", "share_of_atoms": 0.5, "formation_energy_eV_per_atom": -0.751, "structure_is_from": "OQMD"}, {"formula": "CaRh4Sn6", "space_group": "I-42m", "share_of_atoms": 0.367, "formation_energy_eV_per_atom": -0.597, "structure_is_from": "OQMD"}, {"formula": "Ni3Sn2", "space_group": "Pnma", "share_of_atoms": 0.083, "formation_energy_eV_per_atom": -0.215, "structure_is_from": "the Materials Project"}, {"formula": "Ni", "share_of_atoms": 0.05}], "energy_above_that_mixture_meV_per_atom": 51}, "notes_on_the_results": {"notes": ["No lower state came from starting with parallel or opposed spins."]}, "run_times": {"relaxation_and_ground_state": ["The learned potential PET-OMat, first guess at the structure, which DFT may not use (10 atoms): 12 s on 4 vCPUs (AMD EPYC).", "r²SCAN single point, 8 runs: from 16 s (10 atoms, 144 k-points, light settings) to 81 s (20 atoms, 72 k-points, spin-polarised, light settings) on 4 vCPUs (AMD EPYC), summing to 5.3 min.", "r²SCAN single point (20 atoms, 72 k-points, spin-polarised, light settings): 22 s on 16 vCPUs (AMD EPYC).", "r²SCAN relaxation (10 atoms, 196 k-points, 6 steps): 14 s on 16 vCPUs (AMD EPYC).", "r²SCAN single point with band energies (10 atoms, 200 k-points, bands at 121 k-points): 19 s on 16 vCPUs (AMD EPYC).", "r²SCAN single point with density of states (10 atoms, 147 k-points, 1,176-point k-mesh for the density of states): 17 s on 16 vCPUs (AMD EPYC).", "r²SCAN+SOC single point with density of states (10 atoms, 147 k-points, 1,176-point k-mesh for the density of states): 52 s on 16 vCPUs (AMD EPYC).", "Together these used 55 vCPU-minutes."]}}